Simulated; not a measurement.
{"material": "amorphous Ti₇₄Al₂₆ oxide", "family": "amorphous high-κ oxides", "design": {"base": "Ti", "second": "Al", "second_percent": 26, "third": null, "third_percent": 0, "fourth": null, "fourth_percent": 0, "nitrogen": 0}, "nominal_atomic_percent": {"Al": 9.06, "O": 65.16, "Ti": 25.78}, "method": "One cell of this glass, which learned potentials quenched from the melt and DFT then relaxed. One cell's values scatter about the glass's. Springs kept the hot anions from pairing. So fast a quench leaves more disorder than a real glass has, and the composition may really crystallise or unmix. VASP then calculated the cells in r²SCAN+rVV10 at one k-point, without spin. A cell counts as relaxed if no force is over 0.15 eV/Å. A learned potential proposes how the ions follow a strain or a field, and directions in which it slides are pinned. That can leave one cell's modulus a fifth too high. The moduli are Voigt's averages, an upper bound. Neighbours are counted within 1.32 times the cation's usual distance to its three nearest anions, and their means are over the cations. The mean bond length averages each kind of bond's median. The formation energy is from the elements' crystals and molecules, whose runs had their own cutoff and k-meshes, with no correction. The electrons' responses are plain r²SCAN's. The spectrum is of independent electrons on a finer mesh, with the empty bands raised by HSE06's shift. Tauc's line is fitted where α is 30,000 to 200,000 per cm, and no gap is given where it ends well below the cells' lowest transitions. The index is at 633 nm, from ε∞ in a finite field, with that spectrum's dispersion.", "check_against_measurements": {"summary": "Against measurements on dense films and bulk glasses of oxides and oxynitrides, this method's mean error, and its root-mean-square error in a change, were: density 1% low and 5% (45 cases); Young's modulus 18% low and 21% (29 cases); index 1% high and 3% (34 cases); dielectric constant κ 3% low and 37% (76 cases); Tauc gap 13% low and 23% (31 cases, and 1 with no value). Over amorphous materials of all sorts, they were 1% high and 2% for 50 bond lengths, and 1% high and 13% for 53 coordination numbers. No formation energy or thermal conductivity was compared.", "properties": {"density": {"bar": "met", "least_change_taken_as_resolved": "12%"}, "Young's modulus": {"bar": "missed, with an error in a change of 21% (23% among films), against a bar of 11% and 64% for predicting no change", "least_change_taken_as_resolved": "26%"}, "refractive index": {"bar": "missed, with an error in a change of 4.1% among films, against a bar of 3.5% and 19% for predicting no change", "least_change_taken_as_resolved": "7%"}, "dielectric constant κ": {"bar": "missed, with an error in a change of 37% (45% among films), against a bar of 15% and 90% for predicting no change", "least_change_taken_as_resolved": "57%"}, "Tauc gap": {"bar": "missed, with an error in a change of 23%, against a bar of 9% and 39% for predicting no change", "least_change_taken_as_resolved": "26%"}, "mean bond length": {"bar": "missed, with an error in a change of 2.7% among films, against a bar of 2% and 22% for predicting no change", "least_change_taken_as_resolved": "4%"}, "mean coordination number": {"bar": "missed, with an error in a change of 13% (15% among films), against a bar of 10% and 69% for predicting no change", "least_change_taken_as_resolved": "17%"}}}, "atoms_in_the_cell": {"Al": 10, "O": 67, "Ti": 26}, "density_g_per_cm3": 3.809, "youngs_modulus_gpa": 143.186, "mean_coordination": 5.389, "mean_bond_length_angstrom": 1.91, "formation_energy_ev_per_atom": -3.266, "static_dielectric_constant": 30.031, "refractive_index": 2.266, "tauc_gap_ev": 3.981, "bulk_modulus_gpa": 117.116, "shear_modulus_gpa": 55.232, "electronic_dielectric_constant": 4.863, "hse06_gap_between_levels_at_gamma_ev": 4.034, "failures": [], "structure_from_the_learned_potential": {"cubic_cell_side_angstrom": 10.431, "positions_angstrom": {"Al": [[0.848, 2.599, 1.692], [8.605, 3.182, 3.653], [10.025, 0.488, 3.301], [0.685, 7.3, 0.83], [4.499, 4.477, 8.683], [7.069, 0.96, 9.184], [10.246, 9.419, 7.422], [6.311, 6.494, 7.743], [1.669, 4.838, 9.853], [7.804, 8.114, 6.104]], "O": [[5.439, 6.133, 1.134], [1.214, 8.97, 1.022], [5.069, 0.879, 0.346], [9.512, 7.347, 5.002], [5.733, 10.374, 8.487], [4.374, 8.402, 0.06], [7.852, 2.692, 5.208], [8.189, 10.204, 9.911], [1.859, 8.418, 4.183], [2.738, 0.563, 10.088], [7.412, 2.214, 10.425], [1.297, 5.953, 4.515], [1.082, 9.549, 6.172], [3.221, 4.28, 7.446], [3.6, 9.608, 2.36], [6.31, 4.467, 8.451], [4.866, 1.826, 3.177], [2.099, 6.963, 9.708], [3.991, 9.407, 5.019], [5.315, 2.742, 6.385], [1.318, 0.217, 3.447], [8.048, 6.692, 7.151], [3.5, 4.211, 5.062], [9.861, 1.362, 6.483], [6.848, 5.5, 3.526], [0.85, 3.721, 5.798], [1.69, 3.824, 2.804], [6.482, 10.355, 2.329], [7.468, 1.857, 7.669], [6.051, 8.098, 6.782], [8.625, 0.088, 4.308], [9.027, 5.483, 9.5], [6.866, 7.175, 9.387], [6.375, 0.165, 5.797], [9.281, 9.842, 2.078], [9.995, 2.2, 3.168], [0.956, 5.548, 0.905], [2.352, 6.8, 6.528], [5.16, 3.25, 0.959], [0.085, 7.598, 7.4], [1.75, 3.05, 10.361], [6.119, 5.28, 6.169], [9.827, 3.515, 1.118], [3.6, 8.978, 8.058], [7.362, 8.069, 4.361], [3.552, 0.592, 6.779], [8.6, 9.536, 6.815], [4.234, 2.616, 8.831], [9.893, 2.579, 9.08], [2.948, 6.954, 2.054], [7.691, 5.016, 0.909], [2.775, 1.85, 4.91], [9.612, 7.868, 10.386], [4.555, 6.962, 4.368], [4.56, 6.34, 8.356], [7.759, 7.647, 1.972], [9.33, 4.833, 3.604], [4.621, 4.382, 3.064], [0.262, 10.189, 8.934], [1.65, 2.092, 7.776], [0.428, 0.985, 0.845], [10.155, 6.941, 2.458], [0.838, 4.949, 8.207], [2.674, 1.878, 1.901], [7.231, 2.977, 2.551], [3.48, 4.842, 10.148], [8.892, 4.224, 7.116]], "Ti": [[0.824, 7.596, 5.508], [7.963, 6.789, 0.188], [6.144, 4.622, 1.918], [6.927, 3.553, 6.916], [5.12, 9.725, 6.657], [6.067, 1.675, 1.834], [3.417, 2.892, 3.445], [3.597, 2.443, 6.664], [1.022, 1.499, 9.345], [3.738, 2.387, 0.1], [2.132, 4.926, 6.06], [0.603, 5.294, 2.918], [8.488, 6.635, 3.46], [4.304, 9.947, 9.647], [8.653, 3.592, 10.307], [3.46, 8.13, 3.455], [10.36, 2.937, 7.177], [8.087, 0.927, 5.964], [9.587, 5.858, 7.86], [9.726, 9.784, 0.194], [2.139, 10.393, 1.691], [3.859, 6.668, 0.533], [5.206, 5.367, 4.585], [7.698, 9.327, 2.984], [2.46, 10.384, 5.182], [3.011, 7.326, 8.156]]}}, "structure_relaxed_by_dft": {"cubic_cell_side_angstrom": 10.408, "positions_angstrom": {"Al": [[0.846, 2.622, 1.662], [8.642, 3.166, 3.619], [10.022, 0.468, 3.221], [0.742, 7.274, 0.853], [4.513, 4.457, 8.694], [7.1, 0.936, 9.135], [10.186, 9.771, 7.261], [6.29, 6.582, 7.746], [1.664, 4.869, 9.799], [7.814, 8.072, 6.044]], "O": [[5.391, 6.143, 1.263], [1.247, 8.963, 0.948], [4.984, 0.887, 0.4], [9.409, 7.34, 5.008], [5.714, 10.382, 8.481], [4.296, 8.372, 0.037], [7.992, 2.673, 5.209], [8.218, 10.156, 9.821], [1.884, 8.343, 4.196], [2.718, 0.596, 10.023], [7.364, 2.169, 10.403], [1.206, 5.918, 4.629], [1.125, 9.546, 6.124], [3.247, 4.284, 7.452], [3.594, 9.561, 2.377], [6.326, 4.346, 8.524], [4.835, 1.787, 3.176], [2.084, 6.877, 9.674], [4.018, 9.352, 5.013], [5.339, 2.8, 6.303], [1.325, 0.159, 3.406], [8.022, 6.702, 7.168], [3.403, 4.165, 5.105], [9.867, 1.148, 6.591], [6.831, 5.476, 3.606], [0.775, 3.648, 5.765], [1.715, 3.855, 2.779], [6.494, 10.3, 2.239], [7.475, 1.852, 7.634], [6.043, 8.121, 6.761], [8.635, 0.085, 4.255], [9.042, 5.46, 9.474], [6.852, 7.177, 9.405], [6.325, 0.23, 5.719], [9.274, 9.793, 2.021], [10.028, 2.186, 3.138], [0.903, 5.506, 0.887], [2.375, 6.796, 6.544], [5.151, 3.27, 0.991], [0.064, 7.626, 7.335], [1.727, 3.077, 10.328], [6.087, 5.315, 6.279], [9.761, 3.479, 1.092], [3.598, 8.992, 8.014], [7.284, 8.068, 4.321], [3.575, 0.623, 6.718], [8.516, 9.523, 6.755], [4.224, 2.6, 8.815], [9.849, 2.578, 9.03], [2.84, 6.922, 2.036], [7.622, 4.992, 0.876], [2.752, 1.841, 4.87], [9.632, 7.82, 10.373], [4.503, 6.873, 4.4], [4.582, 6.325, 8.397], [7.773, 7.582, 1.968], [9.325, 4.826, 3.544], [4.632, 4.34, 3.146], [0.304, 10.188, 8.892], [1.615, 2.111, 7.727], [0.438, 0.988, 0.834], [10.206, 6.971, 2.504], [0.867, 4.943, 8.098], [2.653, 1.882, 1.885], [7.219, 2.966, 2.579], [3.487, 4.804, 10.157], [8.854, 4.242, 7.114]], "Ti": [[0.794, 7.593, 5.571], [7.998, 6.751, 0.186], [6.143, 4.593, 1.98], [6.95, 3.581, 6.97], [5.084, 9.728, 6.611], [6.036, 1.648, 1.848], [3.383, 2.902, 3.437], [3.62, 2.496, 6.597], [1.037, 1.515, 9.314], [3.719, 2.424, 0.109], [2.024, 4.899, 6.145], [0.619, 5.328, 2.925], [8.448, 6.617, 3.468], [4.286, 9.953, 9.625], [8.594, 3.565, 10.262], [3.449, 8.064, 3.449], [10.269, 2.861, 7.124], [8.01, 0.902, 5.901], [9.566, 5.889, 7.83], [9.756, 9.732, 0.144], [2.163, 10.368, 1.67], [3.863, 6.632, 0.558], [5.173, 5.31, 4.682], [7.704, 9.301, 2.951], [2.49, 10.356, 5.119], [3.033, 7.329, 8.158]]}}, "run_times": ["melt and quench on the learned potential PET-MAD-S 1.6 (with VASP's single points, to correct its pressure), 6 runs (98 to 103 atoms): 6,592 to 8,913 s each on 4 vCPUs (AMD EPYC, Intel Xeon).", "r²SCAN+rVV10 relaxation in VASP, 6 runs (98 to 103 atoms): 722 to 7,305 s each on 16 vCPUs (AMD EPYC, Intel Xeon).", "r²SCAN response to a field in VASP, 4 runs (98 to 103 atoms): 730 to 1,692 s each on 16 vCPUs (AMD EPYC).", "r²SCAN+rVV10 force constants in VASP, 4 runs (98 to 103 atoms): 522 to 2,544 s each on 16 vCPUs (AMD EPYC, Intel Xeon).", "r²SCAN+rVV10 elastic constants in VASP, 6 runs (98 to 103 atoms): 2,215 to 3,541 s each on 16 vCPUs (AMD EPYC).", "HSE06 levels in VASP, 4 runs (98 to 103 atoms): 117 to 280 s each on 16 vCPUs (AMD EPYC).", "r²SCAN optical spectrum in VASP, 4 runs (98 to 103 atoms): 497 to 836 s each on 16 vCPUs (AMD EPYC)."]}